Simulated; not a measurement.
{"formula": "Pd2PtTe2", "space_group": "Ibam", "property": "plasma frequency and Fermi velocity", "method": {"name": "r²SCAN", "program": "The DFT code and BoltzTraP2 26.3.1", "known_error": "In our tests on 28 metals, its plasma frequencies missed the measured ones by 13% in the median and were mostly too high, most of all in the magnets Fe and FeSn, at 1.7 and 2.6 times the measured."}, "notes": ["BoltzTraP2 interpolated the bands from 9371 irreducible k-points. The sums over the Fermi surface are at 300 K, without spin–orbit coupling. The plasma frequency is Drude's, unscreened. All electrons are taken to have one mean free path λ, which isn't calculated. Correlations that make electrons heavier are left out."], "values": {"plasma_frequency_eV": 3.73, "rms_fermi_velocity_1e5_m_per_s": 3.94, "resistivity_times_mean_free_path_1e-16_ohm_m2": 15.2, "lowest_plasma_frequency_eV": 3.36, "highest_plasma_frequency_eV": 3.91, "resistivity_times_mean_free_path_along_best_axis_1e-16_ohm_m2": 13.4, "resistivity_times_mean_free_path_along_worst_axis_1e-16_ohm_m2": 18.7}, "structure": {"cell": {"a": 6.537, "b": 11.082, "c": 5.54}, "sites": [["Pd", "8j", 0.1431, 0.3909, 0], ["Pt", "4a", 0, 0, 0.25], ["Te", "8j", 0.2468, 0.1486, 0]], "relaxed_in": "r²SCAN", "starting_structure": "a calculated one from the Alexandria database"}, "ground_state": {"method": "r²SCAN", "program": "dft", "energy_above_hull_meV_per_atom": 78, "magnetic_order": "none"}, "notes_on_the_results": {"notes": ["The plasma frequency is 3.91 eV along c, 3.90 along b and 3.36 along a, with a root mean square of 3.73. On their own k-mesh, these sums have 0.69 states per eV and atom at the Fermi level.", "The resistivity times λ is 13.4 × 10⁻¹⁶ Ω m² along c, 14.5 along b and 18.7 along a, with a harmonic mean of 15.2."]}, "run_times": {"this_property": ["r²SCAN single point with band energies, 21 runs (10 atoms, 240 k-points): from 18 s (bands at 77 k-points) to 60 s (bands at 520 k-points) on 16 vCPUs, summing to 13 min.", "BoltzTraP2, band interpolation and Boltzmann transport, 4 runs (10 atoms): from 4 s (6 bands, 520 irreducible k-points) to 11 s (6 bands, 1,124 irreducible k-points) on 4 vCPUs (AMD EPYC), summing to 29 s.", "BoltzTraP2, band interpolation and Boltzmann transport, 2 runs (10 atoms, 6 bands): 32 s (3,263 irreducible k-points) and 4.4 min (9,371 irreducible k-points) on 32 vCPUs (Intel Xeon).", "Together these used 6.0 vCPU-hours."]}}